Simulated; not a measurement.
{"formula": "C9H12CuN4O4", "space_group": "P-1", "property": "Bader charges", "method": {"name": "r²SCAN+rVV10, with Bader's analysis of the density", "program": "our DFT code", "known_error": "In our tests on over 100 crystals, our DFT code's and VASP's mean charges of an element differed by 0.01 e in the median, and by about 0.3 e at most, in perchlorates, where our DFT code's match a calculation with all the electrons."}, "notes": ["Sites are numbered by element in the order of the structure's list, and are given only where an element's atoms differ by 0.05 e or more.", "A Bader charge is not an oxidation state: in a salt it's usually smaller, and in an alloy it also counts how the atoms share the space.", "Our own script averages the atoms' charges, and gives any maximum of the density on a bond between two like atoms of a non-metal or metalloid to those atoms.", "The remaining notes are on the crystal's structure and ground state.", "r²SCAN binds monovalent Cu in oxides too weakly against divalent Cu and the metal, by about 0.1 eV for each Cu atom in our test against measurement. So it makes Cu₂O unstable against CuO and Cu, though the real one is stable.", "Without a U, the gap in r²SCAN+rVV10 of a compound with moments on an open d shell can be several times too narrow.", "r²SCAN+rVV10 can choose the wrong magnetic order, or give one to a crystal that really has none."], "structure": {"cell": {"a": 6.674, "b": 7.574, "c": 11.668, "alpha": 72.95, "beta": 86.91, "gamma": 77.16}, "sites": [["Cu", "2i", 0.0744, 0.4453, 0.3424], ["C", "2i", 0.0938, 0.1404, 0.7008], ["C", "2i", 0.1796, 0.1124, 0.5311], ["C", "2i", 0.2268, 0.742, 0.9879], ["C", "2i", 0.2534, 0.6175, 0.1158], ["C", "2i", 0.256, 0.0518, 0.4273], ["C", "2i", 0.2895, 0.1563, 0.2216], ["C", "2i", 0.3498, 0.8672, 0.431], ["C", "2i", 0.3857, 0.9757, 0.218], ["C", "2i", 0.4164, 0.8295, 0.3242], ["O", "2i", 0.0896, 0.5809, 0.1713], ["O", "2i", 0.2268, 0.6234, 0.6935], ["O", "2i", 0.2795, 0.2448, 0.9491], ["O", "2i", 0.4282, 0.5582, 0.1624], ["N", "2i", 0.045, 0.3144, 0.6246], ["N", "2i", 0.1008, 0.2959, 0.515], ["N", "2i", 0.1775, 0.0094, 0.6462], ["N", "2i", 0.2276, 0.1943, 0.3241], ["H", "2i", 0.069, 0.1125, 0.7958], ["H", "2i", 0.077, 0.7519, 0.9508], ["H", "2i", 0.1535, 0.3174, 0.905], ["H", "2i", 0.2128, 0.7583, 0.6878], ["H", "2i", 0.243, 0.8837, 0.9861], ["H", "2i", 0.2605, 0.2714, 0.1397], ["H", "2i", 0.3489, 0.6876, 0.9332], ["H", "2i", 0.347, 0.5573, 0.7444], ["H", "2i", 0.3662, 0.7571, 0.5158], ["H", "2i", 0.3831, 0.3178, 0.9148], ["H", "2i", 0.4374, 0.9536, 0.1328], ["H", "2i", 0.4908, 0.6872, 0.3239]], "relaxed_in": "r²SCAN+rVV10", "starting_structure": "a measured one from the Crystallography Open Database"}, "values": {"mean_charges_e": {"Cu": 1.19, "C": 0.53, "O": -1.26, "N": -1.05, "H": 0.27}, "charges_of_unlike_sites_e": {"C1": 1.08, "C2": 1.06, "C3": -0.06, "C4": 1.69, "C5": 0.52, "C6": 0.53, "C7": -0.01, "C8": -0.01, "C9": -0.02, "O1": -1.23, "O2": -1.27, "O3": -1.26, "O4": -1.3, "N1": -0.79, "N2": -0.8, "N3": -1.29, "N4": -1.32, "H1": 0.13, "H2": 0.05, "H3": 0.61, "H4": 0.62, "H5": 0.07, "H6": 0.14, "H7": 0.07, "H8": 0.63, "H9": 0.12, "H10": 0.61, "H11": 0.12, "H12": 0.1}, "mean_basin_volumes_Å3": {"Cu": 11.5, "C": 9.0, "O": 17.3, "N": 13.1, "H": 4.7}}, "ground_state": {"method": "r²SCAN+rVV10", "program": "our DFT code", "energy_above_hull_meV_per_atom": 188, "magnetic_order": "antiferromagnetic"}, "run_times": {"this_property": ["Our DFT code, r²SCAN+rVV10 single point with Bader charges (60 atoms, 90 k-points, spin-polarised): 3.8 min on 16 vCPUs (AMD EPYC)."]}}